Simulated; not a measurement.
{"formula": "Pu4Sn3O4", "space_group": "I4/mmm", "property": "electric field gradients and quadrupole couplings", "method": {"name": "r²SCAN", "program": "dft", "known_error": "In our tests on 74 crystals, none a known magnet or with a U, 83 quadrupole couplings lay typically 10% from the measured ones, but small ones can be far off, and in four salts with nearly degenerate d orbitals Fe's Mössbauer splittings were mostly 1.6 to 3 times too large."}, "notes": ["The gradients are for atoms at rest. Vzz is the tensor's principal value of largest size. A coupling is the size of eQVzz/h, for the isotope's tabulated quadrupole moment Q (Stone, IAEA, INDC(NDS)-0833, 2021). A site's number counts its element's sites in the structure's order.", "Spin–orbit coupling is left out, which can move the gradients at and beside Pu and Sn. In our tests it moved some heavy elements' by next to nothing, and Bi's in Bi₂Se₃ by over half.", "The remaining notes are on the crystal's structure and ground state.", "A partly filled 5f shell has several states in r²SCAN, and a calculation can end in one that is up to 0.1 eV per atom above the lowest, with another gap and another ranking of the magnetic orders. In our tests, r²SCAN's volumes for metals with moments on plutonium ran from 6% too small to 10% too large.", "The ground state's moments on plutonium are the spins alone, without the orbital moments that spin–orbit coupling brings. The real moments on plutonium, and their order, may be quite different, and in many such metals they vanish.", "DFT can miss strong correlation in the 5f bands of plutonium, so the real states at the Fermi level may be quite different.", "Without a U, r²SCAN can turn an insulating oxide or halide with moments into a metal.", "r²SCAN can give a metal moments that are too large, or that the real one lacks, and can choose the wrong order."], "caution": "Some of these results are doubtful; see the notes after them.", "values": {"sites": {"Pu1": {"Vzz_1e21_V_per_m2": null}, "Pu2": {"Vzz_1e21_V_per_m2": null}, "Sn1": {"Vzz_1e21_V_per_m2": -21.7, "asymmetry": 0.0}, "Sn2": {"Vzz_1e21_V_per_m2": -18.6, "asymmetry": 0.01}, "O": {"Vzz_1e21_V_per_m2": -1.0, "asymmetry": 0.27, "isotope": "17O", "quadrupole_coupling_size_MHz": 0.621, "highest_NQR_line_MHz": 0.184}}}, "structure": {"cell": {"a": 3.948, "c": 29.309}, "sites": [["Pu", "4e", 0, 0, 0.1537], ["Pu", "4e", 0, 0, 0.4282], ["Sn", "2a", 0, 0, 0], ["Sn", "4e", 0, 0, 0.2705], ["O", "8g", 0, 0.5, 0.1141]], "relaxed_in": "r²SCAN", "starting_structure": "a guess, made by putting other elements into another crystal's structure, and relaxing or resizing it with learned potentials"}, "ground_state": {"method": "r²SCAN", "program": "dft", "energy_above_hull_meV_per_atom": 0, "magnetic_order": "antiferromagnetic"}, "notes_on_the_results": {"notes": ["In 10²¹ V/m², Vzz comes out as −8.02 (asymmetry 0.33) at Pu1 and +30.6 (asymmetry 0.02) at Pu2. That isn't given as a value, since the f shell may be partly filled, and this calculation can't be relied on for which of its orbitals are filled.", "By Löwdin's projections, O's p orbital along the axis of Vzz holds 1.62 electrons, and the two across it 1.59 each on average. These counts move charge from anions to cations, so they compare only between sites with like neighbours, and to about 0.03 electron. In our tests an imbalance of under 0.2 electron followed the gradient poorly.", "At Sn1 and Sn2, a coarser mesh of k-points may change the gradient by up to a quarter, or by 0.04 × 10²¹ V/m² where it is small.", "The gradients are those of the magnetic state, whose order, uneven filling of the orbitals or slight distortion can give a site a gradient or an asymmetry that the structure's symmetry forbids. Where it makes a site's atoms differ, the largest is given. Vzz runs from −1.00 to +0.59 at O. An NQR line leaves out the hyperfine field of that order, which would split it.", "The remaining notes are on the crystal's structure and ground state.", "A distortion to a lower symmetry shifts atoms by up to 0.03 Å, which is averaged out in the structure that is given.", "Spin–orbit coupling takes the ground state's density of states at the Fermi level from 0.84 to 0.63 per eV per atom. So large a change may come from a sharp peak, and is then unreliable."]}, "run_times": {"this_property": ["r²SCAN single point with electric field gradients, 2 runs (22 atoms, spin-polarised): 8.7 min (225 k-points) and 23 min (512 k-points) on 16 vCPUs.", "r²SCAN single point (22 atoms, 225 k-points, spin-polarised): 12 min on 16 vCPUs (Intel Xeon).", "Together these used 12 vCPU-hours."]}}